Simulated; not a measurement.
{"formula": "YNiSi", "space_group": "Pnma", "property": "lattice thermal conductivity", "of": {"temperature_K": 600}, "method": {"name": "the phonons' Boltzmann equation with three-phonon, four-phonon and isotope scattering but none by electrons, and wave-like tunnelling between branches, on forces from r²SCAN", "program": "The DFT code, phono3py 4.13 and FourPhonon 1.3, with our own scripts for the force constants", "known_error": "In our test on six metals, against the lattice's part in published calculations that have the electrons' scattering, three came within 15% and three were about 2 to 4 times too high, and four carbides and nitrides that we checked for their high values were 4 to 9 times too high."}, "notes": ["The crystal is taken as perfectly ordered, and any mixing of its elements on one kind of site, as in a solid solution, would usually lower the conductivity, and greatly if their masses differ widely.", "The conductivity is a mean over directions, for the perfect lattice as it is at 0 K, whether or not that survives to this temperature.", "The force constants were fitted to the forces in 118 randomly displaced supercells, without the long-range forces of Born charges, which need a gap.", "In r²SCAN the crystal has no gap, or one of under 0.1 eV. Heat that electrons carry, which is most of a good metal's, is left out, and so is their scattering of phonons. In our test, InAs, InSb and black phosphorus, whose calculated gaps are under 0.1 eV, came within 13% of their measured conductivities. Cu, TiC and θ-TaN came within 15% of the lattice's part in published calculations that have that scattering, but W was 4 times as high. Al was about 2 to 3.5 times as high as published even without it.", "The strongest bonds set the cubic forces' share, which says little of a loosely held atom.", "The carriers' medians are weighted by the heat that each mode carries, and that of the free path needn't be the product of the other two. These medians follow whichever modes still carry the heat, so more scattering can raise them.", "Branches are counted from the lowest at each wavevector.", "The phonons' mesh has 637 wavevectors, and a listed mode's share of the heat is that of all its equivalent wavevectors together. The modes nearest Γ also stand for the longer waves that the mesh misses, so their shares, and those of the lowest frequencies, depend on the mesh. The four-phonon rates are sampled at random, so the lifetime and share of a mode that is scattered mostly that way can be far off.", "Tunnelling between branches is in the conductivity, and is left out of the shares of the heat and of the medians. Tunnelling isn't calculated again for any figure in grains, with one isotope or without four-phonon scattering.", "The grains' walls are taken to scatter every phonon.", "The heat capacity and the diffusivity too are the vibrations' alone.", "The supercells' electrons are smeared by 0.2 eV, which weakens any anomaly that comes from the Fermi surface.", "Wavevectors q are in the reciprocal axes of the conventional cell.", "The remaining notes are on the crystal's structure and ground state.", "A real form can lie above another if it is made at high pressure or temperature. DFT can also misrank two forms, as r²SCAN puts rutile above anatase, and hcp Co above bcc."], "caution": "Some of these results are doubtful; see the notes after them.", "values": {"conductivity_W_per_m_K": 2.1, "conductivity_by_axis_W_per_m_K": {"a": 1.7, "b": 2.6, "c": 2.0}, "isotopically_pure_conductivity_W_per_m_K": 2.1, "conductivity_in_100_nm_grains_W_per_m_K": 1.7, "lattice_thermal_diffusivity_mm2_per_s": 0.88, "isochoric_heat_capacity_MJ_per_m3_K": 2.39, "heat_carriers": {"median_free_path_nm": 17, "median_speed_km_per_s": 3.3, "median_lifetime_ps": 4.1, "percent_of_heat_capacity_that_carries_half_the_heat": 0.6}, "frequency_below_which_heat_is_carried_cm-1": {"50%": 63, "90%": 129}, "percent_of_heat_by_frequency_cm-1": {"0 to 40": 26, "40 to 60": 22, "60 to 80": 18, "80 to 100": 16, "100 to 120": 6, "120 to 140": 4, "140 to 160": 4, "over 160": 3}, "percent_of_heat_by_branch": {"1": 21, "2": 28, "3": 31, "4": 3, "5": 2, "6": 2, "7 to 36": 13}, "modes_that_carry_the_most_heat": [{"branch": 3, "at": "q = (0, 1/13, 0)", "equivalent_wavevectors": 2, "frequency_cm-1": 39, "speed_km_per_s": 6.1, "lifetime_ps": 25, "percent_of_heat": 5.5}, {"branch": 3, "at": "q = (0, 1/13, 1/7)", "equivalent_wavevectors": 4, "frequency_cm-1": 58, "speed_km_per_s": 6.1, "lifetime_ps": 10, "percent_of_heat": 4.2}, {"branch": 3, "at": "q = (1/7, 1/13, 1/7)", "equivalent_wavevectors": 8, "frequency_cm-1": 68, "speed_km_per_s": 5.5, "lifetime_ps": 6.2, "percent_of_heat": 3.7}, {"branch": 3, "at": "q = (1/7, 1/13, 0)", "equivalent_wavevectors": 4, "frequency_cm-1": 53, "speed_km_per_s": 5.4, "lifetime_ps": 7.1, "percent_of_heat": 2.2}, {"branch": 1, "at": "q = (0, 0, 1/7)", "equivalent_wavevectors": 2, "frequency_cm-1": 24, "speed_km_per_s": 3.5, "lifetime_ps": 25, "percent_of_heat": 2.0}, {"branch": 2, "at": "q = (1/7, 0, 0)", "equivalent_wavevectors": 2, "frequency_cm-1": 24, "speed_km_per_s": 3.4, "lifetime_ps": 24, "percent_of_heat": 1.9}, {"branch": 2, "at": "q = (0, 1/13, 0)", "equivalent_wavevectors": 2, "frequency_cm-1": 25, "speed_km_per_s": 4.0, "lifetime_ps": 20, "percent_of_heat": 1.9}, {"branch": 2, "at": "q = (0, 0, 1/7)", "equivalent_wavevectors": 2, "frequency_cm-1": 26, "speed_km_per_s": 3.9, "lifetime_ps": 17, "percent_of_heat": 1.7}], "heat_capacity_weighted_anharmonic_linewidth_percent_of_frequency": 4.8, "cubic_forces_at_classical_thermal_displacements_percent_of_harmonic": 23, "four_phonon_percent_of_heat_carrying_phonons_scattering": 16, "tunnelling_percent_of_conductivity": 11}, "structure": {"cell": {"a": 6.875, "b": 4.14, "c": 7.15}, "sites": [["Y", "4c", 0.0087, 0.25, 0.2022], ["Ni", "4c", 0.3146, 0.25, 0.9191], ["Si", "4c", 0.1917, 0.25, 0.5881]], "relaxed_in": "r²SCAN", "starting_structure": "a calculated one from the Materials Project"}, "ground_state": {"method": "r²SCAN", "program": "dft", "energy_above_hull_meV_per_atom": 9, "magnetic_order": "none"}, "notes_on_the_results": {"notes": ["The conductivity would be 20% higher without four-phonon scattering, and unchanged in the relaxation-time approximation.", "Our own correction for the longest sound waves, which phono3py's mesh samples poorly, gives 13% of the conductivity.", "At 600 K its phonons are strongly damped. Heat then also shifts their frequencies, which is left out, and can change the value by a third or more.", "A separate calculation of its harmonic spectrum, by frozen waves, found no imaginary mode at its own wavevectors.", "The remaining notes are on the crystal's structure and ground state.", "The crystal lies 9 meV per atom above another structure of this formula, one built by analogy with a form of CeNiSi, in space group I4_1md."]}, "run_times": {"this_property": ["Drawing of randomly displaced supercells: 2 s on 4 vCPUs (AMD EPYC).", "r²SCAN single point, 122 runs: from 23 s (36 atoms, 3×3×3 k-mesh) to 5.9 min (60 atoms, 4×4×4 k-mesh) on 16 vCPUs, summing to 2.6 h.", "phono3py and FourPhonon, phonon Boltzmann transport with three-phonon scattering and randomly sampled four-phonon processes, after a fit of force constants to given forces (12 atoms, 637 three-phonon q-points): 1.8 min on 16 vCPUs (AMD EPYC).", "Together these used 42 vCPU-hours."]}}